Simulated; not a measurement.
{"formula": "Ba2MgZrS5", "space_group": "Cmc2_1", "property": "lattice thermal conductivity", "of": {"temperature_K": 600}, "method": {"name": "the phonons' Boltzmann equation with three-phonon, four-phonon and isotope scattering, and wave-like tunnelling between branches, on forces from r²SCAN+rVV10", "program": "The DFT code, phono3py 4.13 and FourPhonon 1.3, with our own scripts for the force constants", "known_error": "In our tests near 300 K, some in PBEsol, crystals that were too anharmonic for this method or had imaginary modes came out at 0.3 to 4 times the measured value."}, "notes": ["The crystal is taken as perfectly ordered, and any mixing of its elements on one kind of site, as in a solid solution, would usually lower the conductivity, and greatly if their masses differ widely.", "An element's sites are numbered in the order in which the structure lists them.", "Wavevectors q are in the reciprocal axes of the conventional cell. After ≡ comes the shortest equivalent one.", "The remaining notes are on the crystal's structure and ground state.", "The gap in r²SCAN+rVV10 is typically 20 to 30% too narrow, by our tests."], "caution": "Some of these results are doubtful; see the notes after them.", "values": {"conductivity_W_per_m_K": null}, "structure": {"cell": {"a": 4.024, "b": 17.643, "c": 12.822}, "sites": [["Ba", "4a", 0, 0.1071, 0], ["Ba", "4a", 0, 0.1303, 0.378], ["Mg", "4a", 0, 0.4456, 0.2342], ["Zr", "4a", 0, 0.212, 0.6677], ["S", "4a", 0, 0.0644, 0.6317], ["S", "4a", 0, 0.283, 0.0366], ["S", "4a", 0, 0.3073, 0.3023], ["S", "4a", 0, 0.3515, 0.684], ["S", "4a", 0, 0.498, 0.9012]], "relaxed_in": "r²SCAN+rVV10", "starting_structure": "a calculated one from the Alexandria database"}, "ground_state": {"method": "r²SCAN+rVV10", "program": "dft", "energy_above_hull_meV_per_atom": 39, "magnetic_order": "none"}, "notes_on_the_results": {"notes": ["The conductivity isn't settled, since at 600 K the calculated widths of its phonons are on average 8.3% of their frequencies, and we trust this perturbation theory only up to 8%. The fitted force constants give no imaginary phonon.", "The solution itself came to 0.89 W/(m K), as a mean over directions. That and the figures below may be far off, and count as no values. In our tests, crystals that were too anharmonic mostly came out at 0.4 to 0.9 times their measured conductivities, but CuI at 4 times. The force constants were fitted to the forces in 78 randomly displaced supercells, with Born charges found by perturbation theory with r²SCAN.", "By direction, the solution came to 1.37 W/(m K) along a, 0.65 along b and 0.65 along c.", "The heat capacity is 1.60 MJ/(m³ K). In displacements as large as classical thermal motion's, the cubic forces are 28% of the harmonic ones. The strongest bonds set that figure, which says little of a loosely held atom. Over all the modes, most of which carry little heat, the phonons' widths are on average 8.3% of their frequencies. Four-phonon collisions make 13% of the scattering of those that carry the heat.", "Half of the heat is carried by phonons below 38 cm⁻¹, and nine tenths below 120, in a spectrum that reaches 427. Half is carried by free paths of over 11 nm, in modes that hold 0.56% of the heat capacity. Half is carried by phonons that are faster than 2.2 km/s, and half by those that live longer than 4.8 ps. These medians follow whichever modes still carry the heat, so more scattering can raise them. Those figures are of the mean over directions. In the worst one, half of the heat is carried by modes that hold 0.09% of the heat capacity, and the carriers' velocities have a median component that way of 1.8 km/s, and their lifetimes a median of 8.8 ps. In the best, those are 1.2%, 1.6 km/s and 2.8 ps.", "By frequency, in steps of 20 cm⁻¹ from zero, the shares of the heat are 16, 38, 14, 11, 7, 3, 2, 1, 1 and 0%, with 5% above 200. By branch, counted from the lowest at each wavevector, the first 6 carry 22, 20, 21, 3, 5 and 2%, and the other 48 together 27%.", "These are the 8 modes with the largest shares of the heat on this mesh of 390 wavevectors, each with its number of equivalent wavevectors, its frequency, speed and lifetime, and their joint share: branch 3 at q = (0, 0, 1/5), ×2, 21 cm⁻¹, 4.1 km/s, 19 ps, 3.7%; branch 1 at q = (0, 0, 1/5), ×2, 14 cm⁻¹, 2.6 km/s, 38 ps, 3.0%; branch 3 at q = (0, 1/3, 0), ×2, 25 cm⁻¹, 3.8 km/s, 14 ps, 2.9%; branch 2 at q = (1/13, 0, 0), ×2, 19 cm⁻¹, 2.9 km/s, 21 ps, 2.8%; branch 2 at q = (1/13, 0, 1/5), ×4, 23 cm⁻¹, 2.6 km/s, 16 ps, 2.6%; branch 3 at q = (0, 1/3, 1/5), ×4, 34 cm⁻¹, 3.6 km/s, 7.6 ps, 2.4%; branch 3 at q = (1/13, 0, 0), ×2, 32 cm⁻¹, 4.8 km/s, 6.8 ps, 2.4%; branch 1 at q = (1/13, 1/3, 1/5), ×8, 24 cm⁻¹, 2.3 km/s, 9.9 ps, 2.3%. The modes nearest Γ also stand for the longer waves that the mesh misses, so their shares, and those of the lowest frequencies, depend on the mesh.", "It would be 12% higher without four-phonon scattering, the same with one isotope of each element, and 2% lower by relaxation times, which treat every collision as resisting the flow. Tunnelling between modes gives 30% of it, or 0.27 W/(m K), which is left out of the shares of the heat above. Our own correction for the longest sound waves, which phono3py's mesh samples poorly, gives 11% of the conductivity. In grains of 100 nm, whose walls scatter every phonon, it is 0.78 W/(m K), or 88% as much. That includes 0.27 W/(m K) of tunnelling, which was calculated again with the walls' scattering added to the modes' widths. Of the heat in those grains, tunnelling aside, half is carried below 43 cm⁻¹ and nine tenths below 135, and the lowest three branches carry 55%. With tunnelling, the conductivity within such a grain is 1.24 W/(m K) along a, 0.56 along b and 0.54 along c. Tunnelling isn't calculated again for the mean values without four-phonon scattering and with one isotope of each element, but is held at 0.27 W/(m K).", "By the fitted force constants, the lowest optical mode at Γ is 45 cm⁻¹, moving the atoms mostly along a, with 87% of its kinetic energy on Zr; and the lowest mode of the waves that double the cell, at the zone-boundary point q = (1, 0, 0) ≡ (0, 1, 0), is 31 cm⁻¹, with 59% of its kinetic energy on Ba (38% on Ba2 and 22% on Ba1), 20% on S and 18% on Zr. Under 40 cm⁻¹ the fit can be off by tens of cm⁻¹, and can hide a weak instability. A mode can be low because its atoms are heavy, so these shares needn't show which atom is held most loosely.", "At 600 K its phonons are strongly damped. Heat then also shifts their frequencies, which is left out, and can change the value by a third or more.", "A separate calculation of its harmonic spectrum, by frozen waves, found no imaginary mode at its own wavevectors."]}, "run_times": {"this_property": ["Drawing of randomly displaced supercells: 2 s on 4 vCPUs (AMD EPYC).", "r²SCAN+rVV10 single point, 82 runs: from 10 s (54 atoms, 2×2×2 k-mesh) to 42 s (90 atoms, 12 k-points) on 16 vCPUs, summing to 25 min.", "r²SCAN DFPT permittivity and Born charges with their ground state (18 atoms, 81 k-points, further k-points of its own for the field's response): 51 s on 16 vCPUs (AMD EPYC).", "phono3py and FourPhonon, phonon Boltzmann transport with three-phonon scattering and randomly sampled four-phonon processes, after a fit of force constants to given forces (18 atoms, 390 three-phonon q-points): 5.4 min on 16 vCPUs (AMD EPYC).", "Together these used 8.2 vCPU-hours."]}}